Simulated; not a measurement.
{"step": "BC* → B* + C*", "face": "NiAl(110)", "about": "Part of a survey of atoms and small clusters of C, B, Si and P, some with N or O, which a precursor or co-reactant might leave in the thermal atomic layer deposition of NiAl on itself. The slab was cut from the crystal at rev-vdW-DF2's lattice (a = 2.881 Å), and is 6.2 Å thick, with its lowest 50% of atoms held and Al and Ni outermost. In rev-vdW-DF2 it had the lowest surface energy of 8 endings of 5 low-index faces that aren't polar, each in its smallest cell, at chemical potentials midway between those of the film's equilibria with its two neighbouring solids. In rev-vdW-DF2's tests of this slab with Cl, CO and an adatom, a finer k-mesh than the energies' moved an energy of adsorption by up to 0.02 eV (1.2%), a wider cell (where the site was the same) by 0.01 eV (1.1%), and more held layers by 0.04 eV (2.9%), where the percentages are of those energies' mean size.", "method": "Plane-wave PAW DFT in our DFT code. rev-vdW-DF2 made the structures and vibrations, from starts that learned potentials proposed, and r²SCAN+rVV10, optB88-vdW and RPBE are single points on those structures. optB88-vdW is close kin to rev-vdW-DF2, so their agreement shows little, and RPBE has no dispersion, so it binds large fragments too weakly. A star marks what is adsorbed. Each fragment is alone in its cell on a clean face, where a film that grows is crowded and rough. Energies are electronic, with no zero-point energy unless they say so. The slab is Al32Ni32, with its lowest 32 atoms held, in a cell of 0.94 nm² by 20 Å, with a dipole correction. Its k-mesh is 2×2 shifted for structures and 3×3 for energies, which are extrapolated from a Gaussian smearing of 0.2 eV. Each energy had a search for lower electronic states. rev-vdW-DF2's also tested for a magnet, and the other methods have spin only where it found one. Wavenumbers are with the slab held still, so by the reduced mass the stretch of a bond to one of its atoms is too low, by up to about half where that atom is much the lighter. Reactants and products are each at their lowest found, and apart, from runs that aren't among those timed here. Atoms count as bonded within 1.22 times the sum of their covalent radii plus 0.1 Å, and hollows of different stacking aren't told apart.", "search": "The learned potential PET-MAD began 18 scans and 40 guesses with the bonds half made, and refined the lowest, which it also tried at 24 other places. Another learned potential climbed from 32 copies of the lowest tops. DFT tried 1 of the lowest paths, and a lower one may exist. Moves between sites and conformers are taken to be faster than the step. One calculator jumped between all these structures, which is the likely cause of any warning on its trajectory's energy.", "known_errors": ["Against 15 barriers of small molecules on Ru, Rh, Ir and NiAl, derived from measurements (three are those of functionals that match molecular beams, one of them RPBE), the mean absolute error was 0.41 eV (46% of the mean size) in rev-vdW-DF2, 0.50 (55%) in r²SCAN+rVV10, 0.35 (39%) in optB88-vdW and 0.16 (18%) in RPBE. On average rev-vdW-DF2 put the 7 from the gas 0.56 eV (77%) too low, the 5 splittings on the surface 0.29 eV (31%) too low and the 3 recombinations 0.28 eV (22%) too high. In rev-vdW-DF2, 29 differences between them of over 0.2 eV (0.87 on average) were 58% off, and 86% had the right sign. So rev-vdW-DF2 missed our pass mark (0.2 eV and 25%, with differences under 50% off and 85% right in sign). RPBE met it. Trends between faces are barely tested. No measured case had a halogen, a precursor or a large ligand, or was on Mo or a silicide.", "No measured case had B, Si, P, a bare cluster or a C–C scission, and the error in an energy of formation grows with each atom.", "A random 162 steps were searched again on PET-MAD alone, about three times as hard and from another seed. In rev-vdW-DF2 its top was over 0.1 eV lower (about 14% of a typical barrier) in 24, and that much higher in 11. Only 10 of the lower ones were converged saddles that lead to the products, and those were at most 0.5 eV lower.", "As a test of the program alone, VASP made r²SCAN+rVV10 single points on the same structures for 1099 steps of smaller fragments without spin. Its barriers differed from our DFT code's by a mean 0.004 eV (0.6% of their mean size), and by at most 0.03."], "outcome": "The top is a saddle that was converged on DFT's forces, with a negative curvature along its mode. DFT relaxations from its two sides gave the structures before and after it. Those could stop at 0.05 eV/Å, so either may be a shelf and no true minimum.", "top_above_the_reactants_eV": {"rev-vdW-DF2": 1.26, "r²SCAN+rVV10": 1.45, "optB88-vdW": 1.27, "RPBE": 1.29, "range": "0.19 eV, 14% of their mean size (0.19 eV without RPBE)"}, "reaction_energy_eV": {"rev-vdW-DF2": 0.02, "r²SCAN+rVV10": -0.11, "optB88-vdW": 0.05, "RPBE": 0.11, "range": "0.22 eV, of values near zero (0.16 eV without RPBE)", "signs": "differ"}, "rates": {"about": "By transition-state theory, at kT/h over the highest in free energy of the top and the two sides, with no tunnelling, diffusion or count of equivalent paths. Where two fragments meet, a constant is per site, and is to be multiplied by both coverages. The adsorbate's atoms vibrate harmonically on a rigid slab, with imaginary modes and those under 50 cm⁻¹ raised to that, which understates the entropy of what is loosely bound.", "°C": [200, 300, 400], "forward": {"rev-vdW-DF2_zero_point_change_to_the_top_eV": -0.04, "rev-vdW-DF2_prefactor_over_the_top_at_300_°C_per_s": "6.8e+12", "log10_rate_constant_per_s": {"rev-vdW-DF2": [-0.2, 2.1, 3.7], "r²SCAN+rVV10": [-2.2, 0.4, 2.3], "optB88-vdW": [-0.4, 2.0, 3.6], "RPBE": [-0.6, 1.8, 3.5], "range": [2.0, 1.7, 1.4], "range_without_RPBE": [2.0, 1.7, 1.4]}}, "backward": {"rev-vdW-DF2_zero_point_change_to_the_top_eV": -0.03, "rev-vdW-DF2_prefactor_over_the_top_at_300_°C_per_s": "7.3e+12", "log10_rate_constant_per_s": {"rev-vdW-DF2": [-0.1, 2.2, 3.8], "r²SCAN+rVV10": [-3.4, -0.6, 1.5], "optB88-vdW": [0.1, 2.4, 4.0], "RPBE": [0.5, 2.7, 4.2], "range": [3.9, 3.3, 2.7], "range_without_RPBE": [3.5, 3.0, 2.5]}}}, "in_rev-vdW-DF2": {"apart": {"BC*": "B to 2 Al and 2 Ni; C to 2 Al and 1 Ni", "B*": "B to 3 Al and 2 Ni", "C*": "C to 3 Al and 2 Ni"}, "along_the_path": {"before": {"eV_against_the_top_on_the_structures_mesh": -0.91, "parting_B1–C2_Å": 1.55, "bonded": "B to 3 Al and 3 Ni; C to 3 Al and 2 Ni"}, "top": {"eV_against_the_top_on_the_structures_mesh": 0.0, "parting_B1–C2_Å": 2.44, "bonded": "B to 4 Al and 3 Ni; C to 3 Al and 2 Ni"}, "after": {"eV_against_the_top_on_the_structures_mesh": -0.75, "parting_B1–C2_Å": 3.62, "bonded": "B to 2 Al and 5 Ni; C to 3 Al and 2 Ni"}}, "at_the_top": {"bonds_to_the_slab_Å": {"B1–Ni(s)": [1.88, 1.92, 2.04], "B1–Al(s)": [2.13, 2.23, 2.5, 2.61], "C2–Ni(s)": [1.85, 1.86], "C2–Al(s)": [2.05, 2.05, 2.4]}, "bader_charge_e": -2.66, "bader_charges_e": {"B1": -0.89, "C2": -1.78}, "work_function_eV": {"clean": 4.89, "with_it": 4.7}, "d_band_centre_of_the_bonded_atoms_when_clean_eV": -1.62, "largest_move_of_a_slab_atom_Å": 0.75, "wavenumbers_cm-1": "256 406 437 523 666 692", "structure_Å": "B1 0.00 0.00 -0.50; C2 -2.21 -0.32 0.48; Al(s) -0.53 1.96 -1.97; Al(s) -2.16 -0.34 -1.92; Ni(s) 0.33 -0.43 -2.30; Al(s) 1.40 1.20 0.57; Al(s) -0.82 -1.82 0.50; Ni(s) -1.19 1.23 0.36; Ni(s) 1.54 -1.28 -0.12; Al(s) -3.83 0.87 0.09; Ni(s) -3.28 -1.72 -0.07"}}, "doubts": ["Some of these results are doubtful; see the notes after them."], "notes_on_the_results": {"doubts": ["On a rigid slab the saddle has no imaginary mode, so its lowest one is left out of the rates."]}, "run_times": ["a search for a fragment's poses with the learned potential PET-MAD (66 atoms): 90 s on 16 vCPUs (AMD EPYC).", "a search for a step's saddles with the learned potential PET-MAD (66 atoms): 573 s on 16 vCPUs (Intel Xeon).", "rev-vdW-DF2 search for a saddle and its ends in our DFT code, with the learned potential PET-MAD choosing the steps (66 atoms): 954 s on 16 vCPUs (Intel Xeon).", "rev-vdW-DF2 relaxation of a slab in our DFT code (64 atoms): 23 s on 16 vCPUs (AMD EPYC).", "rev-vdW-DF2 single point on a slab in our DFT code, with a search for lower electronic states, 3 runs (64 to 66 atoms): 11 to 137 s each on 16 vCPUs (AMD EPYC).", "r²SCAN+rVV10 single point on a slab in our DFT code, with a search for lower electronic states, 2 runs (64 to 66 atoms): 55 to 98 s each on 16 vCPUs (AMD EPYC).", "optB88-vdW single point on a slab in our DFT code, with a search for lower electronic states, 2 runs (64 to 66 atoms): 19 to 35 s each on 16 vCPUs (AMD EPYC).", "RPBE single point on a slab in our DFT code, with a search for lower electronic states, 2 runs (64 to 66 atoms): 16 to 27 s each on 16 vCPUs (AMD EPYC, Intel Xeon).", "searches for saddles and their ends with a learned potential, and not DFT (66 atoms): 29 s on one shared H100.", "rev-vdW-DF2 force constants of an adsorbate by finite differences in our DFT code (66 atoms): 121 s on 16 vCPUs (AMD EPYC)."]}